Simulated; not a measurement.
{"material": "amorphous Al₀.₉P₀.₁O₁.₆ on Ge", "family": "amorphous insulators on silicon, germanium and other cubic channels", "design": {"channel": "Ge", "host": "Al", "guest": "P", "share": 0.1, "nitrogen": 0}, "what": "one periodic stack of amorphous Al₀.₉P₀.₁O₁.₆ and Ge(001), with two interfaces", "formula": "Al52Ge88O109P6", "method": "A stack is periodic, with two abrupt interfaces on Ge(001), and has no native oxide, interlayer, hydrogen or fixed charge. The insulator has just enough extra anions to take the electrons of the faces' cut bonds. The insulator was melted and quenched between the faces by the learned potential PET-MAD, with every mass set to 25 u, under restraints that keep the channel whole, its back bonds free of anions, the anions apart and the film unpolarised. Then r²SCAN relaxed it for up to about eight steps at one k-point, with the channel's inner planes held, and lined up the two sides by the potentials at their atoms. The insulator's edges are medians over 6 cells of the glass alone, which PET-MAD quenched and r²SCAN relaxed. They are from PBE0 with 1/ε∞ of exact exchange, in one snapshot of PET-MAD's zero-point and 300 K vibrations. The channel's edges are HSE06's at r²SCAN's lattice, with the valence edge raised as spin–orbit coupling raises r²SCAN's. The code is our DFT code, but for the channel's lattice and spin–orbit shift and the glass's ε∞, which are VASP's.", "check_against_measurements": {"summary": "This method failed its check, against internal photoemission from one group on 12 channels and photoemission from seven groups on silicon. Between channels, a change in the insulator's conduction edge over the channel's valence edge was 0.68 eV off (root mean square), where 0.5 was allowed and predicting no change gives 0.70. A change of insulator was 0.69 eV off for electrons, against 0.64, and 0.87 for holes, against 0.92. Without silica, both were about twice as far off as predicting no change. Against internal photoemission, the conduction edges of insulators other than silica lay 0.5 eV too low on silicon, on average, and 0.5 eV too high on germanium. Barriers for holes were 0.7 eV too high on average, and Al₂O₃'s and HfO₂'s on silicon 0.9 to 2.3 eV too high. Nine of the alloy channels weren't compared, SiGe among them. The channel's gap, which the barrier for electrons subtracts, is unchecked, as are the density, the permittivity and the bonds.", "properties": {}}, "caveats": ["The potential feels no long-range field, and it sets where the ions near the interface end up, and so the interface's dipole. Melting eight pairs again in r²SCAN moved their mean barriers by up to 0.7 eV, and the standard errors leave that out.", "A stack has a gap if r²SCAN gives it over 0.3 eV at its one k-point. The others are averaged in, and the mean is unsound if they are the majority.", "By our own rule, a cell is partly crystallised if its cations' strongest Bragg peak is over half a perfect crystal's. Glassy ones have 0.15 to 0.4 of it, and some lie between.", "The hybrid's gaps of these glasses can miss those of real films by about 2 eV either way. Silica's is 9.9 eV against a measured 8.9 (Afanas'ev and Stesmans, 2000)."], "against_photoemission": "This very pair wasn't compared. In the check's Al₂O₃ on Ge, the insulator's conduction edge over the channel's valence edge is 0.58 eV above one group's measured value, and the barrier for holes is 0.48 eV above what follows from that group's gap of the insulator. This design may miss by another amount.", "this_stack": {"electron_barrier_ev": 2.316, "hole_barrier_ev": 4.648, "r2scan_gap_at_one_k_point_ev": 0.946}, "mean_of_all_stacks": {"electron_barrier_ev": 2.834, "hole_barrier_ev": 4.129, "percent_with_a_gap": 90.0}, "partly_crystallised": false, "strongest_bragg_peak_of_the_cations": 0.181, "mean_atom_of_the_channel_faces": {"bonds_to_insulator_anions": 2.062, "bonds_to_insulator_cations": 0.125, "bonds_along_the_face": 0.0, "share_with_under_four_bonds": 0.0}, "largest_force_left_ev_angstrom": 0.055, "quench_ps": 14.1, "structure_from_learned_potential": {"lattice_angstrom": [[11.361, 0.0, 0.0], [0.0, 11.361, 0.0], [0.0, 0.0, 32.044]], "sites_fractional": [["Ge", 0.0032, 0.0218, 0.4396], ["Ge", 0.2754, 0.2563, 0.4444], ["Ge", 0.0325, 0.534, 0.4497], ["Ge", 0.2484, 0.7569, 0.4328], ["Ge", 0.515, 0.0226, 0.4426], ["Ge", 0.7216, 0.2451, 0.4499], ["Ge", 0.4845, 0.4777, 0.4473], ["Ge", 0.7648, 0.7686, 0.4413], ["Ge", 0.1297, 0.3776, 0.405], ["Ge", 0.3791, 0.1292, 0.3965], ["Ge", 0.1176, 0.8846, 0.3948], ["Ge", 0.3832, 0.6207, 0.3995], ["Ge", 0.6257, 0.3817, 0.4006], ["Ge", 0.8628, 0.1383, 0.4012], ["Ge", 0.6187, 0.8713, 0.4], ["Ge", 0.8872, 0.6343, 0.4004], ["Ge", 0.0003, 0.2553, 0.358], ["Ge", 0.2524, 0.0039, 0.3541], ["Ge", 0.0025, 0.7521, 0.3525], ["Ge", 0.2505, 0.4997, 0.3565], ["Ge", 0.5063, 0.255, 0.3544], ["Ge", 0.747, 0.0011, 0.3566], ["Ge", 0.4991, 0.7485, 0.3548], ["Ge", 0.7563, 0.5043, 0.3575], ["Ge", 0.125, 0.125, 0.3102], ["Ge", 0.375, 0.375, 0.3102], ["Ge", 0.125, 0.625, 0.3102], ["Ge", 0.375, 0.875, 0.3102], ["Ge", 0.625, 0.125, 0.3102], ["Ge", 0.875, 0.375, 0.3102], ["Ge", 0.625, 0.625, 0.3102], ["Ge", 0.875, 0.875, 0.3102], ["Ge", 0.0, 0.0, 0.2659], ["Ge", 0.25, 0.25, 0.2659], ["Ge", 0.0, 0.5, 0.2659], ["Ge", 0.25, 0.75, 0.2659], ["Ge", 0.5, 0.0, 0.2659], ["Ge", 0.75, 0.25, 0.2659], ["Ge", 0.5, 0.5, 0.2659], ["Ge", 0.75, 0.75, 0.2659], ["Ge", 0.125, 0.375, 0.2216], ["Ge", 0.375, 0.125, 0.2216], ["Ge", 0.125, 0.875, 0.2216], ["Ge", 0.375, 0.625, 0.2216], ["Ge", 0.625, 0.375, 0.2216], ["Ge", 0.875, 0.125, 0.2216], ["Ge", 0.625, 0.875, 0.2216], ["Ge", 0.875, 0.625, 0.2216], ["Ge", 0.0, 0.25, 0.1773], ["Ge", 0.25, 0.0, 0.1773], ["Ge", 0.0, 0.75, 0.1773], ["Ge", 0.25, 0.5, 0.1773], ["Ge", 0.5, 0.25, 0.1773], ["Ge", 0.75, 0.0, 0.1773], ["Ge", 0.5, 0.75, 0.1773], ["Ge", 0.75, 0.5, 0.1773], ["Ge", 0.125, 0.125, 0.133], ["Ge", 0.375, 0.375, 0.133], ["Ge", 0.125, 0.625, 0.133], ["Ge", 0.375, 0.875, 0.133], ["Ge", 0.625, 0.125, 0.133], ["Ge", 0.875, 0.375, 0.133], ["Ge", 0.625, 0.625, 0.133], ["Ge", 0.875, 0.875, 0.133], ["Ge", 0.0062, 0.9974, 0.0879], ["Ge", 0.2509, 0.251, 0.085], ["Ge", 0.0115, 0.4908, 0.0852], ["Ge", 0.2526, 0.747, 0.087], ["Ge", 0.4963, 0.0067, 0.089], ["Ge", 0.7565, 0.245, 0.0891], ["Ge", 0.5093, 0.496, 0.0888], ["Ge", 0.76, 0.738, 0.0883], ["Ge", 0.1466, 0.3801, 0.0344], ["Ge", 0.375, 0.1281, 0.0396], ["Ge", 0.1301, 0.876, 0.0416], ["Ge", 0.3892, 0.6218, 0.0457], ["Ge", 0.6366, 0.37, 0.0449], ["Ge", 0.8909, 0.1303, 0.0448], ["Ge", 0.6368, 0.8808, 0.0537], ["Ge", 0.8779, 0.6026, 0.0405], ["Ge", 0.0066, 0.2518, 0.995], ["Ge", 0.2851, 0.9708, 0.995], ["Ge", 0.9841, 0.7545, 0.0027], ["Ge", 0.3089, 0.4983, 0.9898], ["Ge", 0.5103, 0.2587, 0.9982], ["Ge", 0.7369, 0.02, 0.0085], ["Ge", 0.5096, 0.7715, 0.009], ["Ge", 0.7808, 0.4467, 0.9928], ["Al", 0.079, 0.2663, 0.6299], ["Al", 0.6983, 0.8103, 0.6656], ["Al", 0.9193, 0.2457, 0.6984], ["O", 0.4261, 0.7789, 0.9035], ["O", 0.1646, 0.2918, 0.7652], ["O", 0.708, 0.4583, 0.9436], ["Al", 0.8393, 0.9553, 0.5126], ["O", 0.5356, 0.7537, 0.4962], ["O", 0.89, 0.8284, 0.5415], ["O", 0.5772, 0.8937, 0.6948], ["O", 0.6084, 0.7514, 0.9642], ["O", 0.1279, 0.0723, 0.7195], ["O", 0.6174, 0.6679, 0.6504], ["Al", 0.0162, 0.8288, 0.5724], ["Al", 0.3572, 0.4833, 0.7197], ["O", 0.3062, 0.054, 0.7895], ["Al", 0.1759, 0.4178, 0.7936], ["Al", 0.771, 0.1824, 0.7759], ["P", 0.8266, 0.1769, 0.8745], ["Al", 0.6245, 0.6358, 0.509], ["Al", 0.7767, 0.4353, 0.7292], ["O", 0.0624, 0.5108, 0.8008], ["O", 0.497, 0.0122, 0.614], ["Al", 0.9768, 0.0575, 0.7326], ["O", 0.2088, 0.9934, 0.5363], ["O", 0.4593, 0.6095, 0.5852], ["Al", 0.3909, 0.9065, 0.6108], ["O", 0.1367, 0.7716, 0.5402], ["O", 0.6349, 0.739, 0.7763], ["O", 0.5192, 0.0091, 0.9157], ["Al", 0.6562, 0.0308, 0.6994], ["O", 0.9283, 0.2571, 0.6094], ["O", 0.8506, 0.5553, 0.753], ["Al", 0.3138, 0.669, 0.9061], ["Al", 0.3901, 0.9369, 0.9101], ["O", 0.3161, 0.55, 0.8647], ["O", 0.236, 0.4194, 0.6963], ["O", 0.2976, 0.8371, 0.4753], ["O", 0.55, 0.2565, 0.944], ["Al", 0.5544, 0.154, 0.616], ["O", 0.5755, 0.1496, 0.6769], ["O", 0.3202, 0.1913, 0.7073], ["O", 0.0827, 0.1623, 0.5549], ["O", 0.8577, 0.8102, 0.979], ["Al", 0.7408, 0.83, 0.946], ["P", 0.2832, 0.413, 0.8808], ["Al", 0.4283, 0.8551, 0.6985], ["O", 0.7313, 0.9824, 0.9535], ["O", 0.0238, 0.713, 0.6073], ["Al", 0.1856, 0.2819, 0.7137], ["O", 0.4091, 0.7912, 0.6482], ["O", 0.5405, 0.1773, 0.5518], ["O", 0.5058, 0.1731, 0.8238], ["O", 0.7908, 0.7576, 0.7085], ["O", 0.2391, 0.9433, 0.6182], ["Al", 0.9668, 0.6129, 0.7852], ["O", 0.4322, 0.7653, 0.7434], ["Al", 0.5283, 0.8786, 0.5246], ["Al", 0.9409, 0.1283, 0.5738], ["Al", 0.5383, 0.4151, 0.9254], ["O", 0.21, 0.3449, 0.6189], ["Al", 0.0641, 0.0765, 0.9112], ["O", 0.0557, 0.2957, 0.6832], ["O", 0.9139, 0.1956, 0.7505], ["O", 0.0391, 0.5254, 0.5055], ["P", 0.3496, 0.5474, 0.5675], ["O", 0.0565, 0.9188, 0.9221], ["O", 0.2847, 0.1842, 0.4956], ["O", 0.7024, 0.2086, 0.6024], ["O", 0.1017, 0.9218, 0.8161], ["Al", 0.9931, 0.8435, 0.7944], ["O", 0.8194, 0.0949, 0.5415], ["Al", 0.7794, 0.3306, 0.6257], ["O", 0.0639, 0.1583, 0.9579], ["Al", 0.5637, 0.7047, 0.9127], ["O", 0.808, 0.5472, 0.8637], ["Al", 0.4079, 0.1334, 0.5272], ["Al", 0.754, 0.7929, 0.5658], ["O", 0.4079, 0.3562, 0.886], ["O", 0.7515, 0.6605, 0.4791], ["O", 0.075, 0.7198, 0.9585], ["O", 0.8057, 0.1595, 0.8271], ["O", 0.12, 0.1286, 0.4507], ["O", 0.8675, 0.5667, 0.6273], ["Al", 0.1965, 0.0709, 0.586], ["O", 0.6451, 0.5253, 0.7326], ["O", 0.9599, 0.7421, 0.8937], ["O", 0.2999, 0.5977, 0.5265], ["O", 0.4504, 0.273, 0.633], ["O", 0.6221, 0.1225, 0.9949], ["Al", 0.5156, 0.3078, 0.8473], ["O", 0.2379, 0.3632, 0.8399], ["O", 0.3748, 0.4157, 0.562], ["O", 0.8135, 0.3498, 0.6837], ["Al", 0.1353, 0.102, 0.5053], ["O", 0.9208, 0.1021, 0.6803], ["O", 0.6891, 0.4442, 0.613], ["P", 0.9862, 0.6189, 0.6392], ["O", 0.6909, 0.6517, 0.5604], ["O", 0.0257, 0.9, 0.6749], ["P", 0.5079, 0.7802, 0.7837], ["Al", 0.4667, 0.648, 0.6397], ["Al", 0.8356, 0.6929, 0.867], ["O", 0.3464, 0.9694, 0.8582], ["O", 0.4639, 0.0055, 0.4979], ["O", 0.4717, 0.3701, 0.7218], ["O", 0.3056, 0.9521, 0.701], ["O", 0.322, 0.16, 0.5738], ["O", 0.93, 0.9235, 0.7511], ["O", 0.8614, 0.3062, 0.8821], ["Al", 0.7282, 0.6584, 0.7443], ["O", 0.71, 0.3277, 0.7631], ["Al", 0.6938, 0.1962, 0.5442], ["O", 0.9889, 0.6698, 0.6824], ["Al", 0.1656, 0.9877, 0.6682], ["Al", 0.2227, 0.4885, 0.6463], ["O", 0.2124, 0.4156, 0.9188], ["O", 0.7591, 0.9622, 0.6639], ["P", 0.0694, 0.7875, 0.9159], ["O", 0.9692, 0.9806, 0.597], ["Al", 0.1492, 0.6306, 0.5153], ["O", 0.4041, 0.8679, 0.9875], ["Al", 0.3417, 0.2993, 0.5958], ["O", 0.0312, 0.7313, 0.7567], ["O", 0.1834, 0.7516, 0.8933], ["O", 0.5095, 0.9078, 0.7977], ["Al", 0.4394, 0.0361, 0.8209], ["Al", 0.6184, 0.1045, 0.9362], ["O", 0.9932, 0.0089, 0.4964], ["O", 0.3103, 0.5121, 0.7719], ["O", 0.3754, 0.5604, 0.6715], ["O", 0.5032, 0.4306, 0.8085], ["O", 0.5511, 0.5084, 0.4944], ["O", 0.3988, 0.8564, 0.5583], ["O", 0.2956, 0.6143, 0.9554], ["O", 0.8923, 0.7316, 0.8157], ["Al", 0.7178, 0.5943, 0.6127], ["O", 0.1359, 0.121, 0.6348], ["O", 0.8952, 0.3504, 0.9754], ["Al", 0.575, 0.4069, 0.7611], ["O", 0.8212, 0.905, 0.4608], ["O", 0.454, 0.693, 0.8152], ["O", 0.624, 0.1243, 0.4598], ["O", 0.0707, 0.5145, 0.64], ["O", 0.3838, 0.3647, 0.4598], ["O", 0.2532, 0.5701, 0.6], ["O", 0.7383, 0.2867, 0.5023], ["O", 0.7128, 0.7596, 0.8962], ["O", 0.1474, 0.6539, 0.4589], ["O", 0.6784, 0.9061, 0.5389], ["Al", 0.7648, 0.425, 0.8903], ["Al", 0.3991, 0.5491, 0.8159], ["Al", 0.9066, 0.9753, 0.6489], ["O", 0.7798, 0.7857, 0.6186], ["Al", 0.9551, 0.7941, 0.7132], ["Al", 0.2076, 0.0145, 0.836], ["O", 0.2718, 0.9922, 0.9416], ["O", 0.4358, 0.4128, 0.9745], ["O", 0.5159, 0.5639, 0.9091], ["O", 0.7007, 0.0785, 0.7469], ["Al", 0.2673, 0.8543, 0.5273], ["O", 0.9201, 0.0926, 0.8895], ["Al", 0.4563, 0.2451, 0.6876], ["O", 0.6249, 0.3703, 0.8774], ["O", 0.1549, 0.1128, 0.8709], ["O", 0.7106, 0.1507, 0.8957], ["Al", 0.2744, 0.0671, 0.738]]}, "structure_after_r2scan": {"lattice_angstrom": [[11.361, 0.0, 0.0], [0.0, 11.361, 0.0], [0.0, 0.0, 32.044]], "sites_fractional": [["Ge", 0.0006, 0.0206, 0.435], ["Ge", 0.2691, 0.2624, 0.4435], ["Ge", 0.0186, 0.5303, 0.4473], ["Ge", 0.2388, 0.7487, 0.4324], ["Ge", 0.505, 0.022, 0.4435], ["Ge", 0.71, 0.2391, 0.4517], ["Ge", 0.4779, 0.4788, 0.4483], ["Ge", 0.7512, 0.7616, 0.4394], ["Ge", 0.1213, 0.3766, 0.4044], ["Ge", 0.3738, 0.131, 0.3973], ["Ge", 0.1162, 0.8803, 0.3937], ["Ge", 0.3777, 0.6187, 0.3999], ["Ge", 0.6195, 0.3801, 0.4024], ["Ge", 0.8527, 0.1352, 0.4012], ["Ge", 0.6066, 0.8693, 0.4005], ["Ge", 0.8788, 0.634, 0.3992], ["Ge", 0.9951, 0.2512, 0.3574], ["Ge", 0.2515, 0.0026, 0.3536], ["Ge", 0.9993, 0.7488, 0.3517], ["Ge", 0.2467, 0.4976, 0.356], ["Ge", 0.5042, 0.2533, 0.3543], ["Ge", 0.7401, 0.9966, 0.3564], ["Ge", 0.4937, 0.7454, 0.3539], ["Ge", 0.7519, 0.5001, 0.3568], ["Ge", 0.125, 0.125, 0.3102], ["Ge", 0.375, 0.375, 0.3102], ["Ge", 0.125, 0.625, 0.3102], ["Ge", 0.375, 0.875, 0.3102], ["Ge", 0.625, 0.125, 0.3102], ["Ge", 0.875, 0.375, 0.3102], ["Ge", 0.625, 0.625, 0.3102], ["Ge", 0.875, 0.875, 0.3102], ["Ge", 0.0, 0.0, 0.2659], ["Ge", 0.25, 0.25, 0.2659], ["Ge", 0.0, 0.5, 0.2659], ["Ge", 0.25, 0.75, 0.2659], ["Ge", 0.5, 0.0, 0.2659], ["Ge", 0.75, 0.25, 0.2659], ["Ge", 0.5, 0.5, 0.2659], ["Ge", 0.75, 0.75, 0.2659], ["Ge", 0.125, 0.375, 0.2216], ["Ge", 0.375, 0.125, 0.2216], ["Ge", 0.125, 0.875, 0.2216], ["Ge", 0.375, 0.625, 0.2216], ["Ge", 0.625, 0.375, 0.2216], ["Ge", 0.875, 0.125, 0.2216], ["Ge", 0.625, 0.875, 0.2216], ["Ge", 0.875, 0.625, 0.2216], ["Ge", 0.0, 0.25, 0.1773], ["Ge", 0.25, 0.0, 0.1773], ["Ge", 0.0, 0.75, 0.1773], ["Ge", 0.25, 0.5, 0.1773], ["Ge", 0.5, 0.25, 0.1773], ["Ge", 0.75, 0.0, 0.1773], ["Ge", 0.5, 0.75, 0.1773], ["Ge", 0.75, 0.5, 0.1773], ["Ge", 0.125, 0.125, 0.133], ["Ge", 0.375, 0.375, 0.133], ["Ge", 0.125, 0.625, 0.133], ["Ge", 0.375, 0.875, 0.133], ["Ge", 0.625, 0.125, 0.133], ["Ge", 0.875, 0.375, 0.133], ["Ge", 0.625, 0.625, 0.133], ["Ge", 0.875, 0.875, 0.133], ["Ge", 0.0033, 0.999, 0.0888], ["Ge", 0.2486, 0.2499, 0.0854], ["Ge", 0.0087, 0.4904, 0.0852], ["Ge", 0.2492, 0.7488, 0.0875], ["Ge", 0.4954, 0.0067, 0.0895], ["Ge", 0.7545, 0.2454, 0.0892], ["Ge", 0.5071, 0.4963, 0.0898], ["Ge", 0.7591, 0.738, 0.0889], ["Ge", 0.1393, 0.3754, 0.0343], ["Ge", 0.3695, 0.1233, 0.0399], ["Ge", 0.1211, 0.875, 0.0424], ["Ge", 0.3853, 0.6217, 0.0471], ["Ge", 0.6279, 0.3669, 0.0457], ["Ge", 0.8854, 0.1274, 0.0444], ["Ge", 0.6357, 0.8807, 0.054], ["Ge", 0.8713, 0.6, 0.0405], ["Ge", 0.9959, 0.2489, 0.9943], ["Ge", 0.2743, 0.9662, 0.9964], ["Ge", 0.9724, 0.756, 0.0046], ["Ge", 0.2992, 0.4965, 0.994], ["Ge", 0.502, 0.2542, 0.9997], ["Ge", 0.7303, 0.0195, 0.0079], ["Ge", 0.5028, 0.7717, 0.0122], ["Ge", 0.768, 0.4437, 0.9936], ["Al", 0.043, 0.2473, 0.627], ["Al", 0.675, 0.8151, 0.6687], ["Al", 0.8906, 0.2323, 0.6943], ["O", 0.4098, 0.7741, 0.9047], ["O", 0.1266, 0.2975, 0.7606], ["O", 0.691, 0.453, 0.9449], ["Al", 0.8395, 0.9558, 0.506], ["O", 0.5244, 0.7582, 0.4937], ["O", 0.8542, 0.834, 0.5403], ["O", 0.5444, 0.8887, 0.6937], ["O", 0.5947, 0.75, 0.9658], ["O", 0.0908, 0.0624, 0.7167], ["O", 0.6008, 0.682, 0.6447], ["Al", 0.9852, 0.831, 0.5691], ["Al", 0.3337, 0.4828, 0.7184], ["O", 0.2817, 0.0466, 0.787], ["Al", 0.1496, 0.4143, 0.7925], ["Al", 0.737, 0.1685, 0.7746], ["P", 0.8015, 0.1707, 0.8728], ["Al", 0.6121, 0.6419, 0.5086], ["Al", 0.7505, 0.4237, 0.7277], ["O", 0.0362, 0.5038, 0.8041], ["O", 0.4543, 0.0107, 0.6156], ["Al", 0.9372, 0.0281, 0.7203], ["O", 0.1939, 0.9954, 0.5328], ["O", 0.437, 0.6044, 0.589], ["Al", 0.3568, 0.8992, 0.6098], ["O", 0.1026, 0.7742, 0.5365], ["O", 0.6036, 0.7324, 0.7714], ["O", 0.4984, 0.0015, 0.9212], ["Al", 0.6176, 0.0268, 0.7044], ["O", 0.8985, 0.2513, 0.6036], ["O", 0.8226, 0.5436, 0.7535], ["Al", 0.3026, 0.6579, 0.9075], ["Al", 0.3716, 0.9319, 0.9093], ["O", 0.2958, 0.5433, 0.8645], ["O", 0.2137, 0.4248, 0.6898], ["O", 0.2825, 0.8231, 0.4768], ["O", 0.5326, 0.2515, 0.9448], ["Al", 0.5214, 0.147, 0.6144], ["O", 0.5455, 0.1435, 0.6769], ["O", 0.2841, 0.1881, 0.7056], ["O", 0.058, 0.1566, 0.5528], ["O", 0.8436, 0.8115, 0.9817], ["Al", 0.7276, 0.8268, 0.9474], ["P", 0.2593, 0.4059, 0.8788], ["Al", 0.3938, 0.8512, 0.6978], ["O", 0.7188, 0.9802, 0.9531], ["O", 0.9911, 0.7152, 0.6038], ["Al", 0.1578, 0.2864, 0.71], ["O", 0.376, 0.788, 0.6476], ["O", 0.5104, 0.1717, 0.5518], ["O", 0.4791, 0.1709, 0.8247], ["O", 0.7681, 0.7393, 0.7068], ["O", 0.2022, 0.9301, 0.6149], ["Al", 0.9382, 0.6017, 0.7866], ["O", 0.3952, 0.7788, 0.746], ["Al", 0.4937, 0.8751, 0.5244], ["Al", 0.9152, 0.1212, 0.5698], ["Al", 0.5143, 0.4103, 0.9267], ["O", 0.1659, 0.3349, 0.6137], ["Al", 0.0392, 0.0708, 0.909], ["O", 0.0264, 0.2938, 0.6797], ["O", 0.8683, 0.1627, 0.7421], ["O", 0.0154, 0.5232, 0.5032], ["P", 0.3228, 0.5455, 0.5742], ["O", 0.037, 0.9125, 0.9188], ["O", 0.2644, 0.1925, 0.4954], ["O", 0.6736, 0.1921, 0.601], ["O", 0.0865, 0.9035, 0.8153], ["Al", 0.9733, 0.832, 0.7933], ["O", 0.7972, 0.0822, 0.5372], ["Al", 0.7532, 0.3144, 0.622], ["O", 0.0412, 0.1513, 0.9563], ["Al", 0.5478, 0.7013, 0.9148], ["O", 0.7872, 0.5409, 0.8648], ["Al", 0.3791, 0.1281, 0.5268], ["Al", 0.7198, 0.8152, 0.5689], ["O", 0.3842, 0.3513, 0.8874], ["O", 0.7389, 0.6556, 0.4782], ["O", 0.0664, 0.7259, 0.961], ["O", 0.7866, 0.16, 0.825], ["O", 0.108, 0.131, 0.4484], ["O", 0.8202, 0.605, 0.6322], ["Al", 0.169, 0.0629, 0.5838], ["O", 0.6193, 0.5118, 0.7307], ["O", 0.947, 0.7246, 0.897], ["O", 0.2642, 0.6011, 0.5358], ["O", 0.4174, 0.2672, 0.6327], ["O", 0.618, 0.1243, 0.9949], ["Al", 0.4908, 0.3056, 0.8478], ["O", 0.2276, 0.3581, 0.8357], ["O", 0.3435, 0.4153, 0.5655], ["O", 0.7864, 0.3408, 0.681], ["Al", 0.1199, 0.1065, 0.5028], ["O", 0.8982, 0.1018, 0.6668], ["O", 0.6751, 0.4355, 0.6084], ["P", 0.9501, 0.6255, 0.6363], ["O", 0.6718, 0.6663, 0.5617], ["O", 0.9843, 0.9002, 0.6758], ["P", 0.4799, 0.7768, 0.7835], ["Al", 0.4475, 0.6515, 0.6431], ["Al", 0.8211, 0.6853, 0.8691], ["O", 0.3271, 0.9686, 0.8578], ["O", 0.4363, 0.0037, 0.4964], ["O", 0.4385, 0.3577, 0.7224], ["O", 0.2712, 0.9488, 0.6982], ["O", 0.2926, 0.1559, 0.5732], ["O", 0.9035, 0.9075, 0.7511], ["O", 0.835, 0.2983, 0.8834], ["Al", 0.6986, 0.645, 0.7426], ["O", 0.684, 0.3171, 0.7614], ["Al", 0.664, 0.1762, 0.5411], ["O", 0.9848, 0.6661, 0.6794], ["Al", 0.1334, 0.9809, 0.6657], ["Al", 0.1559, 0.469, 0.6414], ["O", 0.1782, 0.403, 0.914], ["O", 0.7439, 0.9612, 0.6821], ["P", 0.0563, 0.7807, 0.9165], ["O", 0.9506, 0.977, 0.5938], ["Al", 0.1227, 0.6296, 0.5141], ["O", 0.386, 0.8563, 0.9935], ["Al", 0.3075, 0.2932, 0.5958], ["O", 0.0035, 0.7154, 0.7562], ["O", 0.171, 0.7436, 0.8949], ["O", 0.4911, 0.8992, 0.8021], ["Al", 0.4166, 0.0329, 0.8186], ["Al", 0.6021, 0.0994, 0.9364], ["O", 0.9855, 0.0042, 0.4927], ["O", 0.2806, 0.5058, 0.7705], ["O", 0.3982, 0.5791, 0.6857], ["O", 0.4787, 0.425, 0.8076], ["O", 0.5359, 0.5135, 0.4967], ["O", 0.3668, 0.8477, 0.5577], ["O", 0.272, 0.5979, 0.9555], ["O", 0.8737, 0.7238, 0.8178], ["Al", 0.6821, 0.5852, 0.6091], ["O", 0.1164, 0.1139, 0.6334], ["O", 0.883, 0.3491, 0.9769], ["Al", 0.5469, 0.3945, 0.7595], ["O", 0.8048, 0.9002, 0.458], ["O", 0.4303, 0.6838, 0.8139], ["O", 0.617, 0.1145, 0.4653], ["O", 0.0123, 0.5068, 0.6293], ["O", 0.3764, 0.3667, 0.4613], ["O", 0.2397, 0.5649, 0.6119], ["O", 0.7192, 0.2809, 0.5047], ["O", 0.6988, 0.7533, 0.8983], ["O", 0.1373, 0.6449, 0.4581], ["O", 0.6233, 0.9161, 0.5489], ["Al", 0.7418, 0.4195, 0.8913], ["Al", 0.3712, 0.5416, 0.8142], ["Al", 0.8607, 0.9603, 0.6435], ["O", 0.7636, 0.845, 0.6208], ["Al", 0.9279, 0.7798, 0.713], ["Al", 0.1858, 0.0037, 0.8348], ["O", 0.2558, 0.9785, 0.9431], ["O", 0.4222, 0.4066, 0.9774], ["O", 0.4904, 0.5623, 0.9135], ["O", 0.6356, 0.0746, 0.7541], ["Al", 0.2381, 0.8509, 0.5263], ["O", 0.8942, 0.0855, 0.888], ["Al", 0.4245, 0.2366, 0.687], ["O", 0.5996, 0.3698, 0.8784], ["O", 0.1297, 0.1039, 0.8683], ["O", 0.6834, 0.1405, 0.8922], ["Al", 0.2359, 0.0619, 0.7361]]}, "definitions": "The barrier for holes is the channel's valence edge less the insulator's, and that for electrons is the insulator's conduction edge less the channel's. By our own rule, the glass's valence edge passes over one filled level for every 20 anions, which in oxides usually puts it 0.2 to 0.7 eV under the highest, and with nitrogen can put it further. Its conduction edge passes over up to as many empty levels that are spread over fewer than ten atoms.", "run_times": ["r²SCAN and HSE06 on the channel's crystal in our DFT code (8 atoms): 44 s on 16 vCPUs (Intel Xeon).", "melt, quench and vibrations of the glass with PET-MAD, 6 runs (125 atoms): 2,635 to 2,903 s each on 4 vCPUs (AMD EPYC).", "r²SCAN relaxation of the glass in our DFT code, 6 runs (125 atoms): 137 to 441 s each on 16 vCPUs (AMD EPYC, Intel Xeon).", "levels of the glass in our DFT code, once with HSE06 and twice with dielectric-dependent PBE0, 6 runs (125 atoms): 183 to 365 s each on 16 vCPUs (AMD EPYC, Intel Xeon).", "melt and quench of the insulator on the channel with PET-MAD, 10 runs (255 atoms): 787 to 2,068 s each on 16 vCPUs (AMD EPYC, Intel Xeon).", "r²SCAN relaxation of the stack in our DFT code, 10 runs (255 atoms): 232 to 495 s each on 16 vCPUs (AMD EPYC, Intel Xeon)."]}